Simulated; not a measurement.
{"formula": "Nb3Sb2Te5", "space_group": "I-43m", "property": "point defect", "of": {"defect": "I on Te's site", "site": ["Te", "12d", 0.25, 0.5, 0]}, "method": {"name": "DD-RSH-CAM supercell at one k-point, with the atoms held where r²SCAN left them after a search in PBEsol, and corrected for its size", "program": "VASP 6.6.1, with our DFT code for the band gap and the permittivities, and pydefect 0.10.1 for the correction", "known_error": "Seventeen donors' levels were 0.19 eV from measured ones on average, but the six deeper than 0.1 eV were 0.4 off and the worst 1.7."}, "notes": ["Only the nearest neighbours are listed, so longer bonds may be left out.", "A shallow level's depth isn't the hybrid's own, since the model takes its mass and permittivity from the study in r²SCAN."], "caution": "Some of these results are doubtful; see the notes after them.", "structure": {"cell": {"a": 9.892}, "sites": [["Nb", "12e", 0.3429, 0, 0], ["Sb", "8c", 0.1659, 0.1659, 0.1659], ["Te", "8c", 0.3368, 0.3368, 0.3368], ["Te", "12d", 0.25, 0.5, 0]], "relaxed_in": "r²SCAN", "starting_structure": "a calculated one from the Materials Project"}, "values": {"host_band_gap_eV": 1.1, "stable_charges": [1, 0], "transition_levels": [{"charges": "+1/0", "above_valence_band_eV": 1.1, "below_conduction_band_eV": 0.0, "kind": "shallow donor"}]}, "ground_state": {"method": "r²SCAN", "program": "our DFT code", "energy_above_hull_meV_per_atom": 6, "magnetic_order": "none"}, "notes_on_the_results": {"notes": ["Charges from +1 to −1 were calculated, in a supercell of 60 atoms whose images lie 9.9 Å apart. There, at one mean-value k-point, away from Γ, VASP relaxed eight defect structures with PBEsol, and then, with r²SCAN, the best at each charge that the defect held. A relaxation stops, often at its first step in the second functional, once it is predicted to gain under 4 meV more in the first or 8 meV in the second, and that gain is counted. One that runs out of steps may have up to 50 meV left. The size correction (after Kumagai and Oba) uses a static permittivity of 24. Of two sites it is on the one that is lowest at a charge of +1, by 0.23 eV in PBEsol. Its other charges were started only there, and on another site its levels may differ.", "VASP then ran DD-RSH-CAM on two of the defect's structures and on the perfect cell, with the atoms held. Those are the states that were stable in r²SCAN or might become so, and the hybrid hasn't tested any other charge. The valence-band top is the perfect cell's highest level, moved by r²SCAN's step from its k-point to the true top, and the gap of 1.1 eV is DD-RSH-CAM's by our DFT code. These values leave out spin–orbit coupling, which narrows the ground state's gap by 0.08 eV. DD-RSH-CAM's share of exact exchange falls from 100% at short range to 5% at long range, which is the inverse of the crystal's electronic permittivity, and is half way between at 0.4 Å. Where a band edge is made of d levels whose shell isn't full, DD-RSH-CAM's gap can be far too wide: by 1 to 3 eV in the monoxides from MnO to NiO (Liu et al., 2020, J. Phys.: Condens. Matter 32, 015502). In our tests it is 0.7 eV too wide in TiO₂, whose shell is empty, and in LiCoO₂, whose cobalt has no moment, it is 6.5 eV where HSE06 gives 4.2.", "As the Fermi level rises through the gap, the defect's charge goes from +1 to 0. (+1/0) is shallow: no deeper state of its electron was found, and a hydrogen-like model with a calculated band mass of 0.38 free-electron masses binds it by under 0.01 eV. No negative state was found to be stable in the gap.", "Counting from the valence-band top, the study from r²SCAN's energies, in HSE06's gap of 1.2 eV, has (+1/0) shallow, under 0.01 eV from the conduction-band bottom by a hydrogen-like model.", "At a charge of +1, it has 4 Nb at 2.94 Å and 4 Te at 3.51 Å, where Te had 4 Nb at 2.92 Å and 4 Te at 3.50 Å.", "In DD-RSH-CAM some of the charge is in a band at a charge of 0, so that state is left out.", "At a charge of −1 the extra electrons spread widely from each of the search's usual starting structures that settled in PBEsol, whose conduction band lies too low. So three distorted starting structures were relaxed again at a k-point where that band lies 0.17 eV higher. None gave a settled structure with those electrons localised in the gap. A DX centre isn't ruled out.", "These further numbers aren't settled. A state at a charge of 0 isn't counted, since some of the charge is in a band. If it is counted, then by DD-RSH-CAM's own states, at +1 and 0, (+1/0) lies 0.03 eV inside the conduction band. The energy of so spread an electron depends on the cell. At its one k-point, the perfect crystal's lowest empty level lies 0.22 eV above the conduction-band bottom, and the electron gains up to 0.08 eV by exchange with itself.", "The remaining notes are on the crystal's structure and ground state.", "Without spin–orbit coupling, a narrow gap in r²SCAN of a compound of Sb, Te, Hg or Tl can be too wide as well as too narrow."]}, "run_times": {"this_property": ["Our DFT code, r²SCAN DFPT permittivity and Born charges with their ground state (20 atoms, 4×4×4 k-mesh, further k-points of its own for the field's response): 1.7 min on 16 vCPUs (AMD EPYC).", "Our DFT code, RPA@r²SCAN dielectric matrix at one q-point with its ground state (20 atoms, 1 k-point, 2,019 empty bands, 150 eV screening cutoff): 67 s on 16 vCPUs (AMD EPYC).", "Our DFT code, DD-RSH-CAM single point (20 atoms, 32 k-points): 2.7 min on 16 vCPUs (AMD EPYC).", "Our DFT code, DD-RSH-CAM's screened stand-in single point with band energies (20 atoms, 32 k-points, bands at 4 k-points): 6.0 min on 16 vCPUs (AMD EPYC).", "Our DFT code, HSE06 single point with band energies (20 atoms, 32 k-points, bands at 4 k-points): 3.6 min on 16 vCPUs (AMD EPYC).", "Our DFT code, r²SCAN single point with band energies (20 atoms, 4×4×4 k-mesh, bands at 4 k-points): 28 s on 4 vCPUs (AMD EPYC).", "Our DFT code, r²SCAN DFPT Γ-point phonons, permittivity and Born charges with their ground state (20 atoms, 4×4×4 k-mesh, further k-points of its own for the field's response): 3.5 min on 16 vCPUs (AMD EPYC).", "pydefect, finite-size charge corrections, 8 runs: 2 to 3 s each on 4 vCPUs, summing to 21 s.", "Its runs, timed or not, include those on the perfect crystal, and the semilocal search for the defect's structures."]}}